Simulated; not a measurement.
{"formula": "Ho2CdGe2", "space_group": "P4/mbm", "property": "electron–phonon coupling and superconductivity", "method": {"name": "Harmonic phonons and their coupling to the electrons by linear response in r²SCAN, without spin–orbit coupling, and then the isotropic Eliashberg equations, with an assumed μ* of 0.13, the conventional value (arXiv:cond-mat/9604124), which we take at the phonons' root mean square energy", "program": "our DFT code", "known_error": "In our tests on 39 superconductors it gave 0.3 to 5.5 times the measured transition temperature, and typically 1.3 times, on 20 its λ was typically 1.5 times the value inferred from experiment, and a few metals that hardly superconduct, or don't, got transitions of up to 12 K, but no crystal in those tests has 4f moments."}, "notes": ["The mesh of phonons stands for a supercell 13 Å wide. The electrons' smearing of 0.4 eV, with which the phonons were calculated, can hide a weak charge-density wave. For the sums over the Fermi surface, the phonons and their coupling were interpolated onto a much denser mesh.", "With an eighth of the points on the mesh for the Fermi surface, λ comes out within 1%. The full mesh's density of states is within 3% of the converged one. The phonons' own mesh wasn't refined. At q = (0.5, 0, 0) and q = (0.5, 0, 0.5) in the reciprocal axes of the cell that is given, where a distortion would double the primitive cell, the phonons are merely interpolated, so an instability there could be missed.", "The 4f moments of Ho, which would break the pairs and could remove any transition, are left out.", "A transition temperature of zero means that none was found down to 0.1 K.", "The remaining notes are on the crystal's structure and ground state.", "Ho is calculated as trivalent, with its 4f electrons held in the core, so their moment and levels are left out. Its PAW file is pslibrary's, regenerated with an added f projector that was set by agreement with VASP."], "structure": {"cell": {"a": 7.248, "c": 4.156}, "sites": [["Ho", "4g", 0.1784, 0.6784, 0], ["Cd", "2b", 0, 0, 0.5], ["Ge", "4h", 0.3785, 0.8785, 0.5]], "relaxed_in": "r²SCAN", "starting_structure": "a calculated one from the Open Quantum Materials Database"}, "values": {"electron_phonon_coupling_lambda": 0.28, "lambda_by_the_element_that_moves": {"Ho": 0.1, "Cd": 0.07, "Ge": 0.11}, "three_lowest_branches_share_of_lambda_percent": 19, "most_strongly_coupled_share_of_the_zone_that_gives_half_of_lambda_percent": 28, "superconducting_temperature_without_4f_moments_K": 0.0, "superconducting_temperature_at_other_mu_star_without_4f_moments_K": {"0.10": 0, "0.16": 0}, "superconducting_temperature_anisotropic_without_4f_moments_K": 0.0, "sommerfeld_coefficient_with_phonon_enhancement_mJ_per_K2_per_mol_of_formula_units": 4.1, "states_of_both_spins_at_fermi_level_per_eV_per_atom": 0.27, "plasma_energy_eV": 3.0, "root_mean_square_fermi_speed_1e6_m_per_s": 0.53, "coupling_weighted_logarithmic_mean_phonon_energy_meV": 12, "coupling_weighted_root_mean_square_phonon_energy_meV": 15, "lambda_times_mean_square_phonon_energy_meV2": 65, "phonon_energy_below_which_half_of_lambda_lies_meV": 13, "highest_phonon_energy_meV": 31}, "ground_state": {"method": "r²SCAN", "program": "our DFT code", "energy_above_hull_meV_per_atom": 0, "magnetic_order_without_4f_moments": "none"}, "run_times": {"this_property": ["Our DFT code, r²SCAN single point, 2 runs (10 atoms): 6 s (48 k-points) and 17 s (384 k-points) on 4 vCPUs (AMD EPYC).", "Our DFT code, r²SCAN relaxation (10 atoms, 225 k-points, 4 steps): 10 s on 16 vCPUs (AMD EPYC).", "Our DFT code, r²SCAN DFPT electron–phonon coupling with its ground state, Boltzmann resistivity and Eliashberg equations (10 atoms, 216 k-points, 8-point q-mesh, 4,096-point fine k- and q-mesh): 33 min on 60 vCPUs (AMD EPYC).", "Together these used 33 vCPU-hours."]}}